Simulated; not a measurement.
{"molecule": "InH2(PH3)", "what": "The cross section and rate for the ionisation of dihydrido(phosphine)indium by electrons, with its polarisability, in the gas", "formula": "H5InP", "ligands": {"PH3": "phosphine"}, "about": "Each species is calculated as one molecule in vacuum, in its lowest form found. Molecules are chosen to fill series, and some have never been made.", "series": ["The ions of MH2(PH3), in the gas", "The ions of In(PH3)X2, in the gas", "The ions of InH2L (L neutral), in the gas", "The ions of InHₙ(PH3), in the gas"], "method": {"structure": "The lowest form found of the neutral, a doublet, from starts that the learned potential OrbMol-v2 proposed. It was relaxed in ωB97X-D3(BJ), in PySCF.", "cross_section": "The binary-encounter-Bethe (BEB) model of Kim and Rudd (Phys. Rev. A 50, 3954), a formula with no fitted constant, on the binding and kinetic energies of Hartree–Fock orbitals from PySCF 2.15.1. Those are in def2-TZVP. The level with the largest share (99%) of the orbital that ωB97X-D3(BJ)'s ion lacks is moved to ωB97M-V's vertical ionisation energy, as is any that lies above that, and the others keep Hartree–Fock's energies, which are often too deep. The rates depend strongly on those levels, so they're rougher than the peak. It's the total over all the ions that a collision gives, but leaves out excitation followed by autoionisation. Orbitals of like energies are listed together. Atoms beyond Ne have that basis uncontracted, and SBKJC core potentials, after Huo and Kim (Chem. Phys. Lett. 319, 576). Ionisation from those cores is left out.", "on_G₀W₀'s_levels": "The same sum, on ωB97X-D3(BJ)'s orbitals in that basis, with their binding energies from PySCF's G₀W₀ (density-fitted, by analytic continuation), and with no level moved. Each estimates a band of the photoelectron spectrum, without spin–orbit coupling, though beyond about 20 eV a real band often breaks up into satellites. Levels that DFT puts deeper than 40 eV only keep DFT's energies, and are marked so. A level's make-up is Löwdin's, in the free atoms' orbitals. Each spin has levels of its own, which only roughly stand for the ion's multiplets.", "dipole_and_polarisability": "ωB97M-V without its VV10 term, in PySCF, with all electrons in x2c-TZVPPall and diffuse functions. The polarisability is the electronic part alone, from the dipole in small static fields."}, "checks_against_measurements": ["On 13 measured peak cross sections of main-group molecules (etchants, CO2 and halides of Si, Ga, Ge and Sn), BEB on Hartree–Fock's levels is off by a mean of 1.54 Å² (20.6%), and it misses the limits that were set beforehand (20% in values, 50% in their differences, and 85% of those with the right sign). Its mean signed error is -9.8%, and its largest is 3.71 Å². Its differences between related molecules are 38% off, and 10 of the 11 that are clearly not zero have the right sign. On those 13, BEB on G₀W₀'s levels is off by 22.7%, and misses the limits too. On 7 more (alcohols, oxides of nitrogen and C2H2), which are too few to judge, the two are off by 12.5% and 20.6%, or 16.1% and 19.5% with a rough value for SiMe4.", "The rates, and the cross sections away from the peak, aren't checked.", "On 240 measured photoelectron bands up to 20 eV, of 50 small closed-shell molecules with no metal (matched in order), G₀W₀ is off by a mean of 0.24 eV (1.6%) and at most 1.0 eV, which passes the limit of 3% that was set beforehand. On 58 measured first bands of closed shells, many with heavy atoms, G₀W₀ is off by a mean of 0.15 eV (1.3%) and at most 0.5 eV, which passes the limit of 3% that was set beforehand. Radicals' aren't checked.", "On 16 measured polarisabilities (of hydrides, halides, three metallocenes and OsO4), ωB97M-V is off by a mean of 0.31 Å³ (3.6%), which passes the limit of 6% that was set beforehand, as do its trends. It had no case like this one, so this counts as unchecked."], "vertical_ionisation_energy_eV": {"ωB97M-V": 6.65, "PBE0-D3(BJ)": 6.67, "r²SCAN-D4": 6.77, "B2GP-PLYP-D3(BJ)": 6.64, "CCSD(T)": 6.65}, "Hartree–Fock_orbitals_[binding_eV,kinetic_eV,electrons]": [[6.8, 14.3, 1, "moved to the ionisation energy"], [10.2, 17.5, 1], [10.7, 17.4, 1], [11.1, 18.6, 1], [11.4, 18.5, 1], [14.4, 14.4, 1], [15.1, 14.0, 1], [15.7, 16.7, 4], [24.6, 12.3, 2], [27.1, 121.4, 10], [96.5, 89.6, 6], [143.8, 59.7, 2]], "BEB_cross_section_Å²": {"8 eV": 0.385, "10 eV": 0.907, "12 eV": 1.68, "15 eV": 2.98, "20 eV": 5.27, "30 eV": 7.99, "50 eV": 9.92, "70 eV": 10.0, "100 eV": 9.44, "200 eV": 7.28, "500 eV": 4.27, "1000 eV": 2.6}, "its_peak": {"eV": 62, "Å²": 10.1}, "BEB_rate_coefficient_for_Maxwellian_electrons_m³_per_s": {"kT = 2 eV": {"value": 1.1e-15, "with_the_methods'_highest_and_lowest_ionisation_energies": [1e-15, 1.1e-15]}, "kT = 3 eV": {"value": 5.3e-15, "with_the_methods'_highest_and_lowest_ionisation_energies": [5e-15, 5.3e-15]}, "kT = 5 eV": {"value": 2.3e-14, "with_the_methods'_highest_and_lowest_ionisation_energies": [2.2e-14, 2.3e-14]}, "kT = 10 eV": {"value": 8.9e-14, "with_the_methods'_highest_and_lowest_ionisation_energies": [8.8e-14, 9e-14]}}, "on_G₀W₀'s_levels": {"G₀W₀_levels_[binding_eV,kinetic_eV,electrons,make-up]": [[6.7, 15.6, 1, "58% In 5p"], [9.7, 18.2, 1, "65% H 1s, 30% In 5p"], [10.2, 18.5, 1, "67% H 1s, 28% In 5p"], [10.7, 19.3, 1, "43% P 3p, 28% H 1s"], [11.0, 19.3, 1, "46% P 3p, 26% H 1s"], [13.7, 15.1, 1, "40% In 5s, 28% H 1s"], [14.2, 15.1, 1, "40% In 5s, 31% H 1s"], [14.9, 16.7, 4, "49% H 1s, 46% P 3p"], [22.1, 21.2, 2, "50% P 3s, 34% H 1s"], [23.6, 118.1, 10, "97% In 4d"], [84.3, 89.9, 6, "100% In 4p", "DFT's"], [127.5, 60.5, 2, "99% In 4s", "DFT's"]], "BEB_cross_section_Å²": {"8 eV": 0.344, "10 eV": 0.863, "12 eV": 1.76, "15 eV": 3.18, "20 eV": 5.69, "30 eV": 8.73, "50 eV": 10.8, "70 eV": 10.9, "100 eV": 10.2, "200 eV": 7.9, "500 eV": 4.63, "1000 eV": 2.83}, "its_peak": {"eV": 62, "Å²": 10.9}, "BEB_rate_coefficient_for_Maxwellian_electrons_m³_per_s": {"kT = 2 eV": 1.1e-15, "kT = 3 eV": 5.4e-15, "kT = 5 eV": 2.4e-14, "kT = 10 eV": 9.7e-14}, "agreement": "Its first level, at 6.71 eV, is 1% above ωB97M-V's vertical ionisation energy. Its peak is 8% above that on Hartree–Fock's levels, and its rate at kT = 3 eV is 3% above theirs."}, "in_ωB97M-V": {"dipole_moment_D": 3.52, "mean_polarisability_Å³": 12.7}, "atoms_in_ωB97X-D3(BJ)_Å": "In 0.000 0.000 0.000; H -0.763 1.339 -0.813; H 0.299 -1.509 -0.818; P 2.544 0.950 -0.208; H 2.797 2.183 0.421; H 3.543 0.194 0.433; H 3.236 1.203 -1.411", "run_times": ["ωB97X-D3(BJ) relaxations of a neutral species, with its vibrations, and its single points in four functionals and with spin–orbit coupling, and its ions at that structure, its Hartree–Fock orbitals and its dipole in small fields, in PySCF (7 atoms): 239 s on 4 vCPUs (AMD EPYC).", "ωB97X-D3(BJ) single points of a neutral and its cation, with the neutral's Hartree–Fock orbitals and G0W0 levels, in PySCF (7 atoms): 42 s on 4 vCPUs (AMD EPYC)."]}